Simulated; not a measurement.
{"formula": "HfO2", "space_group": "Pnma", "property": "point defect", "of": {"defect": "F on O's site", "site": ["O", "4c", 0.4775, 0.25, 0.8404]}, "method": {"name": "DD-RSH-CAM supercell at one k-point, with the atoms held where r²SCAN left them after a search in PBEsol, and corrected for its size", "program": "VASP 6.6.1, with our DFT code for the band gap and the permittivities, and pydefect 0.10.1 for the correction", "known_error": "Seventeen donors' levels were 0.19 eV from measured ones on average, but the six deeper than 0.1 eV were 0.4 off and the worst 1.7."}, "notes": ["Charges from +1 to −1 were calculated, in a supercell of 96 atoms whose images lie 10.8 Å apart. There, at one mean-value k-point, away from Γ, VASP relaxed eleven defect structures with PBEsol, and then, with r²SCAN, the best at each charge that the defect held. A relaxation stops, often at its first step in the second functional, once it is predicted to gain under 4 meV more in the first or 8 meV in the second, and that gain is counted. One that runs out of steps may have up to 50 meV left. The size correction (after Kumagai and Oba) uses a static permittivity of 25 to 27 by axis. Of two sites it is on the one that is lowest at a charge of +1, by 0.34 eV in PBEsol. Its other charges were started only there, and on another site its levels may differ.", "Only the nearest neighbours are listed, so longer bonds may be left out.", "A shallow level's depth isn't the hybrid's own, since the model takes its mass and permittivity from the study in r²SCAN.", "The remaining notes are on the crystal's structure and ground state.", "The gap in r²SCAN is typically 20 to 30% too narrow, by our tests."], "caution": "Some of these results are doubtful; see the notes after them.", "structure": {"cell": {"a": 5.541, "b": 3.317, "c": 6.468}, "sites": [["Hf", "4c", 0.2479, 0.25, 0.109], ["O", "4c", 0.3602, 0.25, 0.4244], ["O", "4c", 0.4775, 0.25, 0.8404]], "relaxed_in": "r²SCAN", "starting_structure": "a calculated one from the Materials Project"}, "values": {"host_band_gap_eV": 5.66, "stable_charges": [1, 0], "transition_levels": [{"charges": "+1/0", "above_valence_band_eV": 5.65, "below_conduction_band_eV": 0.02, "kind": "shallow donor"}]}, "ground_state": {"method": "r²SCAN", "program": "our DFT code", "energy_above_hull_meV_per_atom": 116, "magnetic_order": "none"}, "notes_on_the_results": {"notes": ["VASP then ran DD-RSH-CAM on two of the defect's structures and on the perfect cell, with the atoms held. Those are the states that were stable in r²SCAN or might become so, and the hybrid hasn't tested any other charge. The valence-band top is the perfect cell's highest level, moved by r²SCAN's step from its k-point to the true top, and the gap of 5.7 eV is DD-RSH-CAM's by our DFT code. These values leave out spin–orbit coupling, which narrows the ground state's gap by 0.05 eV. DD-RSH-CAM's share of exact exchange falls from 100% at short range to 19% at long range, which is the inverse of the crystal's electronic permittivity, and is half way between at 0.3 Å. Where a band edge is made of d levels whose shell isn't full, DD-RSH-CAM's gap can be far too wide: by 1 to 3 eV in the monoxides from MnO to NiO (Liu et al., 2020, J. Phys.: Condens. Matter 32, 015502). In our tests it is 0.7 eV too wide in TiO₂, whose shell is empty, and in LiCoO₂, whose cobalt has no moment, it is 6.5 eV where HSE06 gives 4.2.", "As the Fermi level rises through the gap, the defect's charge goes from +1 to 0. (+1/0) is shallow: no deeper state of its electron was found, and a hydrogen-like model with a calculated band mass of 0.91 free-electron masses binds it by roughly 0.018 eV. No negative state was found to be stable in the gap.", "Counting from the valence-band top, the study from r²SCAN's energies, in HSE06's gap of 5.0 eV, has (+1/0) shallow, about 0.018 eV from the conduction-band bottom by a hydrogen-like model.", "At a charge of +1, it has 5 Hf at 2.28 to 2.67 Å and 7 O at 2.50 to 2.59 Å, where O had 5 Hf at 2.15 to 2.56 Å and 7 O at 2.55 to 2.66 Å.", "In DD-RSH-CAM some of the charge is in a band at a charge of 0, so that state is left out.", "At a charge of −1 the extra electrons spread widely from each of the search's usual starting structures that settled in PBEsol, whose conduction band lies too low. So four distorted starting structures were relaxed again at a k-point where that band lies 0.36 eV higher. None gave a settled structure with those electrons localised in the gap. A DX centre isn't ruled out.", "These further numbers aren't settled. A state at a charge of 0 isn't counted, since some of the charge is in a band. If it is counted, then by DD-RSH-CAM's own states, at +1 and 0, (+1/0) lies 0.27 eV below the conduction-band bottom. The energy of so spread an electron depends on the cell. At its one k-point, the perfect crystal's lowest empty level lies 0.16 eV above the conduction-band bottom, and the electron gains up to 0.34 eV by exchange with itself.", "The remaining notes are on the crystal's structure and ground state.", "The crystal lies 116 meV per atom above another structure of this formula, a measured one (COD 1528988) in space group P2_1/c."]}, "run_times": {"this_property": ["Our DFT code, r²SCAN DFPT permittivity and Born charges with their ground state (12 atoms, 72 k-points, further k-points of its own for the field's response): 10 s on 16 vCPUs (AMD EPYC).", "Our DFT code, RPA@r²SCAN dielectric matrix at one q-point with its ground state (12 atoms, 4 k-points, 1,067 empty bands, 150 eV screening cutoff): 16 s on 16 vCPUs (Intel Xeon).", "Our DFT code, DD-RSH-CAM single point (12 atoms, 54 k-points): 26 s on 16 vCPUs (AMD EPYC).", "Our DFT code, r²SCAN single point (12 atoms, 72 k-points): 4 s on 4 vCPUs (Intel Xeon 6975P-C).", "Our DFT code, HSE06 single point (12 atoms, 54 k-points): 21 s on 16 vCPUs (AMD EPYC).", "Our DFT code, r²SCAN single point with band energies (12 atoms, 250 k-points, bands at 4 k-points): 8 s on 4 vCPUs (AMD EPYC 9R45).", "Our DFT code, r²SCAN DFPT Γ-point phonons, permittivity and Born charges with their ground state (12 atoms, 72 k-points, further k-points of its own for the field's response): 21 s on 16 vCPUs (AMD EPYC).", "pydefect, finite-size charge corrections, 13 runs: 2 to 3 s each on 4 vCPUs, summing to 31 s.", "Its runs, timed or not, include those on the perfect crystal, and the semilocal search for the defect's structures."]}}